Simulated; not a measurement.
{"material": "amorphous SiO₂/largely crystalline HfO₂ with an oxide layer of 50% Pb and 50% Ti", "family": "dipole layers between amorphous silica and largely crystalline hafnia", "design": {"dopant": "Ti", "codopant": "Pb", "share": 50}, "added_cations_1e14_per_cm2": {"Pb": 3.63, "Ti": 3.63}, "method": "Learned potentials made this structure. NEP89 quenched the two films, and PET-MAD relaxed them, and then, with every mass set to 25 u, melted the middle of the stack at 5000 K, held it at 3200 K for 4.5 ps, cooled it to 1400 K in 9 ps and then to 100 K, and relaxed it. r²SCAN at 500 eV (PAW, Γ point, dipole correction) then relaxed it for up to 12 steps, towards 0.12 eV/Å. Atoms tagged 0 stayed where the potentials put them, and those tagged 2 moved as one body. The undoped stacks' and crystalline oxides' values were calculated beforehand in the DFT code, with the same PAW files. A threshold shift is the vacuum step of a blank, which is the same stack with a layer of HfO₂, less this stack's.", "check_against_measurements": "This method missed its check: for six elements, differences between mean shifts were 0.32 V off, where 0.25 was allowed and predicting no change gives 0.44. That supports a large change's direction, and not its size. The other quantities are unchecked. No measured shift was compared for Pb. Measured with Ti alone, in other stacks: about +0.25 V for 1 nm of its oxide (Maeng et al., Applied Physics Letters 96, 082905, 2010).", "limits": "There is no silicon channel, gate metal or fixed charge, and the layer was put at the interface by hand. The potentials have no explicit long-range electrostatics. PET-MAD's energies favour large dipoles more than r²SCAN's do, so it probably exaggerates differences between layers. The slab's free faces can set its gap. The melt's height is fixed by an assumed volume for each oxide, which the added thickness mostly repeats.", "note": "This is one small glass. Its step scatters from glass to glass by 0.6 to 1.2 V, depending on the layer, so only the mean of many is a prediction. A state's shares are as the DFT code divides it among the atoms, and another division would give other shares.", "zero_of_the_shifts": "The blank only adds HfO₂ to HfO₂, which should shift nothing, yet its vacuum step lies 0.26 ± 0.05 V from that of the stack with no layer, for an unknown cause. So the zero of these shifts is unsure by about that much, and those from the blank were mostly more negative than the measured ones.", "threshold_shift_of_all_cells_V": {"mean": -0.456, "standard_error": 0.061, "cells": 127, "mean_from_the_stack_with_no_layer": -0.196}, "r2SCAN": {"vacuum_step_hafnia_less_silica_eV": -1.202, "slab_gap_eV": 3.344, "highest_filled_state_shares": {"O": 0.95, "Si": 0.0, "Hf": 0.04, "Ti": 0.0, "Pb": 0.0}, "lowest_empty_state_shares": {"O": 0.21, "Si": 0.01, "Hf": 0.01, "Ti": 0.75, "Pb": 0.03}, "threshold_shift_V": -0.22, "largest_force_left_eV_per_angstrom": 0.081, "dopants": {"Pb": {"effective_coordination_number": 4.03, "oxygen_bond_angstrom": 2.408, "share_of_its_oxygens_on_Si": 0.4, "share_of_its_oxygens_on_Hf": 0.53}, "Ti": {"effective_coordination_number": 4.28, "oxygen_bond_angstrom": 1.846, "share_of_its_oxygens_on_Si": 0.53, "share_of_its_oxygens_on_Hf": 0.41}}, "Si_O_Si_bridges": 42, "oxygens_on_one_Si": 12, "O_O_bonds": 0}, "structure_from_the_learned_potentials": {"cell_angstrom": [10.5, 10.5, 29.0], "elements": "O O Si O O O O O O Si Si O Si Si Si O O O Si O O O Si O O O Si Si O O Si O O O Si O Si O O Si O O O O O Si O Si O Si Si O O Si Si Si O O O O O Si O O O O Si Si O O O O Hf Hf O Hf O O Hf O Hf O O Hf Hf O Hf O Hf O O O O O O Hf O O O O O Hf O Hf O O Hf Hf O O Hf O O O O O O O O O Hf O O O O Hf O O Hf Hf Hf O O Hf O Hf Hf O O O O O Hf O Ti O Pb O O Pb Ti Pb Ti O O O Pb O O O O O O Ti", "tags": "10000100011111010100010000011110100100011101110110011100100100010010101011121212111122212122221111112211112121212221212212112212111122222222112211111111111111111111", "positions_angstrom": [[5.226, 3.938, 10.008], [2.27, 1.735, 8.23], [4.449, 5.534, 6.032], [8.019, 7.15, 5.04], [8.524, 3.012, 6.264], [0.827, 6.997, 10.627], [5.318, 6.712, 5.291], [0.569, 9.319, 8.48], [6.514, 10.289, 7.53], [2.96, 0.798, 9.337], [1.041, 7.734, 12.035], [5.856, 8.623, 9.602], [9.839, 2.059, 12.53], [1.604, 0.213, 11.992], [6.81, 8.898, 8.347], [8.336, 1.997, 13.181], [5.598, 1.404, 5.667], [8.334, 9.044, 8.968], [6.651, 0.181, 5.932], [6.735, 7.722, 7.237], [9.37, 0.597, 7.683], [6.75, 0.899, 16.505], [8.494, 4.187, 7.377], [1.124, 5.967, 8.155], [9.398, 8.479, 6.73], [2.342, 7.92, 7.008], [1.857, 1.486, 6.642], [9.843, 3.895, 10.006], [4.398, 1.307, 9.842], [1.901, 6.828, 13.121], [6.904, 2.69, 12.802], [7.057, 4.287, 8.077], [0.993, 4.826, 15.122], [2.818, 5.676, 5.938], [5.484, 4.293, 8.422], [0.421, 2.438, 16.146], [4.62, 2.615, 6.165], [8.17, 0.663, 5.495], [8.886, 5.684, 6.96], [6.074, 7.993, 11.077], [1.901, 9.111, 11.87], [6.566, 6.407, 10.899], [1.88, 10.378, 6.41], [8.266, 6.379, 12.892], [9.671, 2.641, 11.02], [1.538, 5.821, 9.726], [4.791, 5.529, 7.627], [1.076, 3.226, 14.902], [7.207, 8.793, 11.915], [1.972, 9.331, 7.643], [1.638, 6.504, 6.689], [8.806, 5.061, 10.51], [0.083, 0.609, 12.412], [7.737, 5.515, 11.634], [9.27, 1.555, 6.36], [6.573, 7.714, 5.618], [3.096, 5.832, 10.025], [0.367, 1.914, 6.083], [4.869, 4.063, 5.432], [6.321, 1.939, 11.468], [4.868, 2.918, 7.766], [9.285, 6.987, 6.078], [3.149, 9.836, 8.635], [7.098, 4.23, 12.344], [9.59, 3.572, 8.405], [6.321, 9.27, 5.145], [4.955, 2.486, 10.779], [9.541, 9.507, 7.986], [1.917, 0.85, 10.562], [3.066, 2.214, 5.845], [0.852, 4.421, 10.198], [0.346, 6.641, 5.687], [6.441, 7.17, 18.732], [8.23, 4.527, 19.656], [8.398, 0.408, 18.338], [3.098, 0.703, 22.423], [6.57, 0.548, 20.25], [8.348, 9.795, 21.944], [4.912, 9.776, 19.871], [6.597, 7.39, 23.958], [10.071, 1.655, 17.808], [10.074, 0.46, 20.322], [10.051, 5.269, 20.197], [6.728, 1.75, 18.568], [10.098, 5.951, 22.434], [3.094, 4.577, 23.908], [8.352, 3.286, 23.531], [3.067, 0.024, 20.288], [4.85, 8.538, 23.529], [9.943, 10.355, 16.393], [1.35, 7.067, 22.142], [4.847, 1.822, 22.138], [4.849, 7.069, 22.14], [3.096, 9.827, 23.891], [5.356, 3.164, 17.864], [8.463, 9.502, 19.86], [8.486, 2.952, 18.314], [0.675, 7.859, 15.541], [10.075, 8.416, 19.913], [7.916, 8.401, 17.995], [10.097, 7.389, 23.957], [3.098, 5.95, 22.434], [4.577, 8.148, 18.764], [1.126, 9.675, 19.892], [1.158, 0.348, 18.208], [3.242, 3.245, 19.797], [6.597, 5.953, 22.432], [4.885, 4.346, 19.765], [10.102, 2.136, 23.951], [4.919, 5.717, 18.124], [8.348, 8.541, 23.529], [5.866, 8.948, 16.273], [8.353, 4.545, 21.952], [1.352, 1.821, 22.132], [1.344, 9.793, 21.944], [4.929, 0.507, 18.231], [6.6, 9.833, 23.901], [1.805, 8.359, 18.325], [4.854, 9.794, 21.945], [10.103, 4.579, 23.909], [1.27, 9.429, 16.682], [3.098, 2.133, 23.958], [6.658, 8.507, 20.209], [3.065, 10.055, 16.208], [4.844, 4.543, 21.952], [4.848, 3.286, 23.533], [7.61, 5.559, 18.019], [6.599, 4.58, 23.902], [3.076, 6.744, 18.141], [7.972, 9.734, 16.486], [1.417, 4.457, 19.779], [3.163, 5.836, 20.209], [8.347, 7.07, 22.14], [10.1, 0.702, 22.425], [6.598, 2.139, 23.954], [1.348, 8.537, 23.529], [6.598, 0.704, 22.426], [3.101, 7.387, 23.96], [10.098, 9.831, 23.9], [8.35, 1.821, 22.138], [1.747, 5.32, 18.051], [6.603, 3.245, 20.049], [1.351, 3.286, 23.53], [1.348, 4.542, 21.949], [5.024, 10.45, 16.335], [6.58, 5.809, 20.295], [2.931, 2.087, 17.888], [10.173, 8.283, 12.641], [5.757, 2.769, 13.943], [6.159, 4.633, 16.44], [3.977, 2.0, 13.731], [3.796, 9.024, 13.764], [8.45, 8.18, 13.114], [3.118, 6.747, 16.049], [3.92, 2.789, 11.996], [4.685, 7.912, 11.877], [4.05, 5.605, 11.919], [8.152, 8.832, 14.716], [0.298, 2.938, 13.493], [4.805, 0.514, 14.528], [0.698, 2.821, 18.953], [2.716, 0.618, 13.095], [2.701, 2.854, 14.741], [1.666, 6.495, 15.014]]}, "structure_after_r2SCAN": {"cell_angstrom": [10.5, 10.5, 29.0], "elements": "O O Si O O O O O O Si Si O Si Si Si O O O Si O O O Si O O O Si Si O O Si O O O Si O Si O O Si O O O O O Si O Si O Si Si O O Si Si Si O O O O O Si O O O O Si Si O O O O Hf Hf O Hf O O Hf O Hf O O Hf Hf O Hf O Hf O O O O O O Hf O O O O O Hf O Hf O O Hf Hf O O Hf O O O O O O O O O Hf O O O O Hf O O Hf Hf Hf O O Hf O Hf Hf O O O O O Hf O Ti O Pb O O Pb Ti Pb Ti O O O Pb O O O O O O Ti", "tags": "10000100011111010100010000011110100100011101110110011100100100010010101011121212111122212122221111112211112121212221212212112212111122222222112211111111111111111111", "positions_angstrom": [[5.24, 3.932, 10.002], [2.27, 1.735, 8.23], [4.449, 5.534, 6.032], [8.019, 7.15, 5.04], [8.524, 3.012, 6.264], [0.87, 7.009, 10.591], [5.318, 6.712, 5.291], [0.569, 9.319, 8.48], [6.514, 10.289, 7.53], [2.954, 0.796, 9.335], [1.071, 7.752, 11.995], [5.846, 8.618, 9.59], [9.821, 2.063, 12.493], [1.584, 0.238, 11.976], [6.81, 8.898, 8.347], [8.326, 2.003, 13.164], [5.598, 1.404, 5.667], [8.334, 9.04, 8.964], [6.651, 0.181, 5.932], [6.735, 7.722, 7.237], [9.37, 0.597, 7.683], [6.732, 0.949, 16.41], [8.494, 4.187, 7.377], [1.124, 5.967, 8.155], [9.398, 8.479, 6.73], [2.342, 7.92, 7.008], [1.857, 1.486, 6.642], [9.855, 3.904, 9.994], [4.392, 1.301, 9.842], [1.944, 6.843, 13.064], [6.895, 2.701, 12.779], [7.057, 4.287, 8.077], [0.927, 4.872, 15.034], [2.818, 5.676, 5.938], [5.484, 4.293, 8.422], [0.395, 2.471, 16.055], [4.62, 2.615, 6.165], [8.17, 0.663, 5.495], [8.886, 5.684, 6.96], [6.086, 7.982, 11.058], [1.911, 9.141, 11.848], [6.579, 6.403, 10.859], [1.88, 10.378, 6.41], [8.281, 6.377, 12.855], [9.647, 2.639, 10.985], [1.563, 5.807, 9.717], [4.791, 5.529, 7.627], [1.055, 3.275, 14.827], [7.229, 8.792, 11.872], [1.972, 9.331, 7.643], [1.638, 6.504, 6.689], [8.838, 5.09, 10.478], [0.052, 0.606, 12.385], [7.751, 5.52, 11.591], [9.27, 1.555, 6.36], [6.573, 7.714, 5.618], [3.122, 5.803, 10.012], [0.367, 1.914, 6.083], [4.869, 4.063, 5.432], [6.3, 1.923, 11.467], [4.868, 2.918, 7.766], [9.285, 6.987, 6.078], [3.149, 9.836, 8.635], [7.124, 4.218, 12.276], [9.59, 3.572, 8.405], [6.321, 9.27, 5.145], [4.949, 2.489, 10.764], [9.541, 9.507, 7.986], [1.896, 0.865, 10.543], [3.066, 2.214, 5.845], [0.867, 4.415, 10.195], [0.346, 6.641, 5.687], [6.409, 7.192, 18.647], [8.198, 4.546, 19.569], [8.361, 0.438, 18.249], [3.06, 0.712, 22.327], [6.541, 0.558, 20.162], [8.31, 9.803, 21.848], [4.882, 9.793, 19.778], [6.558, 7.398, 23.862], [10.026, 1.693, 17.713], [10.039, 0.485, 20.221], [10.012, 5.3, 20.119], [6.698, 1.778, 18.498], [10.059, 5.959, 22.338], [3.056, 4.585, 23.812], [8.313, 3.294, 23.435], [3.038, 0.048, 20.184], [4.811, 8.546, 23.432], [9.91, 10.39, 16.301], [1.311, 7.075, 22.046], [4.808, 1.83, 22.042], [4.81, 7.077, 22.044], [3.058, 9.836, 23.795], [5.323, 3.192, 17.799], [8.428, 9.525, 19.766], [8.435, 2.986, 18.208], [0.683, 7.905, 15.449], [10.043, 8.45, 19.798], [7.861, 8.44, 17.895], [10.058, 7.397, 23.861], [3.06, 5.958, 22.338], [4.55, 8.177, 18.666], [1.094, 9.706, 19.792], [1.118, 0.389, 18.115], [3.195, 3.281, 19.708], [6.559, 5.962, 22.335], [4.852, 4.366, 19.676], [10.064, 2.145, 23.855], [4.898, 5.74, 18.028], [8.31, 8.549, 23.433], [5.829, 9.003, 16.14], [8.315, 4.554, 21.855], [1.314, 1.829, 22.036], [1.305, 9.801, 21.848], [4.914, 0.53, 18.146], [6.562, 9.841, 23.804], [1.801, 8.402, 18.221], [4.815, 9.802, 21.849], [10.064, 4.587, 23.813], [1.255, 9.478, 16.589], [3.06, 2.142, 23.862], [6.627, 8.514, 20.126], [3.038, 10.115, 16.105], [4.805, 4.551, 21.856], [4.809, 3.294, 23.437], [7.608, 5.6, 17.948], [6.56, 4.588, 23.806], [3.055, 6.771, 18.047], [7.949, 9.769, 16.4], [1.372, 4.501, 19.678], [3.131, 5.864, 20.104], [8.308, 7.078, 22.044], [10.062, 0.71, 22.328], [6.56, 2.148, 23.858], [1.31, 8.545, 23.433], [6.56, 0.712, 22.33], [3.062, 7.395, 23.864], [10.059, 9.839, 23.803], [8.311, 1.829, 22.042], [1.681, 5.39, 17.958], [6.575, 3.256, 19.974], [1.312, 3.294, 23.434], [1.31, 4.55, 21.853], [5.02, 10.518, 16.244], [6.538, 5.82, 20.203], [2.893, 2.113, 17.81], [10.194, 8.28, 12.592], [5.738, 2.824, 13.906], [6.197, 4.634, 16.364], [3.948, 2.042, 13.686], [3.794, 9.048, 13.751], [8.467, 8.174, 13.068], [3.129, 6.755, 15.961], [3.898, 2.818, 11.958], [4.714, 7.899, 11.882], [4.052, 5.619, 11.928], [8.152, 8.785, 14.68], [0.299, 2.962, 13.414], [4.817, 0.561, 14.428], [0.646, 2.875, 18.843], [2.68, 0.671, 13.081], [2.684, 2.926, 14.696], [1.659, 6.523, 14.955]]}, "run_times": ["melt and quench of 2 cells with the learned potential PET-MAD, 64 runs (164 atoms): 3,334 to 6,077 s each on 4 vCPUs (AMD EPYC).", "r²SCAN relaxation, 127 runs (164 atoms): 115 to 1,108 s each on 16 vCPUs (AMD EPYC, Intel Xeon).", "HSE06 single point, 4 runs (164 atoms): 477 to 693 s each on 16 vCPUs (AMD EPYC)."]}